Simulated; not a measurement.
{"formula": "MgAu4", "space_group": "I4/m", "property": "orbital make-up of the electronic states", "method": {"name": "r²SCAN, with Löwdin's projections of the states", "program": "our DFT code", "known_error": "In our tests on 61 crystals, our DFT code and VASP agreed within 0.05 eV on a centre and 1 point on a share nine times in ten, but another choice of orbitals often changes a share by 10 to 60% of itself, and typically moves a centre by 0.1 eV, or by 0.3 for an early metal's d and 0.7 for a metal's p."}, "notes": ["Our DFT code projects the states on free atoms' orbitals, made orthogonal by Löwdin's method, and our own script averages over energy, so counts and shares are approximate.", "A shell's centre is the mean energy of the middle 80% of its filled states, over all its element's atoms, and its marks are the means around their 10% and 90% points. Its count includes its share of the bonds, so a formally empty shell has one too.", "Energies are from the Fermi level, and states are counted down to −12 eV. A shell may have gaps between its marks, so its centre is a mean and needn't be a level. Weight in a distant band can pull a mark far out, and the centre too.", "Densities of states are of both spins, and are converged to about 5%, except beside narrow peaks and in dips. Those at the Fermi level are averaged over about 0.1 eV, so beside a steep edge they take in its tail.", "These states are calculated without spin–orbit coupling, which would split Au 5d."], "caution": "Some of these results are doubtful; see the notes after them.", "structure": {"cell": {"a": 6.511, "c": 4.098}, "sites": [["Mg", "2a", 0, 0, 0], ["Au", "8h", 0.2025, 0.3979, 0]], "relaxed_in": "r²SCAN", "starting_structure": "a calculated one from the Alexandria database"}, "values": {"filled_shells": {"Au 5d": {"electrons_per_atom": 9.8, "centre_eV": -4.56, "lower_mark_eV": -6.4, "upper_mark_eV": -2.7}}, "states_at_the_fermi_level_per_eV_per_atom": 0.27, "mean_states_per_eV_per_atom_in_ranges_from_the_fermi_level": {"−1.5 to 0 eV": 0.28, "−0.3 to 0 eV": 0.27, "0 to 0.3 eV": 0.28, "0 to 1.5 eV": 0.24}, "shares_at_the_fermi_level_percent": {"Au 5d": 20, "the rest": 80}, "states_at_the_fermi_level_per_eV_per_atom_of_its_element": {"Au 5d": 0.066}}, "ground_state": {"method": "r²SCAN", "program": "our DFT code", "energy_above_hull_meV_per_atom": 4, "magnetic_order": "none"}, "notes_on_the_results": {"notes": ["Within 1.5 eV of the Fermi level the density of states, per eV and atom and averaged over about 0.1 eV, is highest (0.31) at the lower end of that range. Within 1.5 eV of the Fermi level it is lowest (0.19) at +1.35 eV.", "The rest of the states lies in shells that aren't named, such as most elements' outer s, or in no orbital, as between the atoms. At the Fermi level it is so large that the named shells are a poor description. Most metals' empty p shells aren't projected on, so their neighbours' counts and shares take in part of that weight."]}, "run_times": {"this_property": ["Our DFT code, r²SCAN single point with density of states (5 atoms, 10×10×10 k-mesh, 19×19×19 k-mesh for the density of states): 20 s on 16 vCPUs (AMD EPYC)."]}}